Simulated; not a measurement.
{"formula": "LuPtBi", "space_group": "F-43m", "property": "sound speeds, the Debye temperature, and rough estimates of the thermal conductivity", "method": {"name": "Christoffel's equation for sound, starting from the crystal as relaxed in PBE", "program": "dft", "run_in": "PBE", "by_quantity": ["Debye temperature, longitudinal speed of sound, transverse speed of sound: PBE, from the elastic constants"], "in_general": "The elastic constants, from strained cells in the ground state's own method, give the speeds and the Debye temperature. Cahill's model gives the conductivity of a glass, and Slack's formula a rough one for the crystal, with no scattering calculated and the anharmonicity guessed from Poisson's ratio. In our test on 51 measured crystals, with r²SCAN's elastic constants, Slack's was typically off by a factor of 2.6, either way. The ground state's own program gives the stresses. Our own scripts fit the elastic constants to them, and apply the published formulas."}, "values": {"longitudinal_sound_speed_of_a_polycrystal_in_km/s": 3.37, "shear_sound_speed_of_a_polycrystal_in_km/s": 1.77, "Debye_mean_of_the_sound_speeds_in_km/s": 1.98, "highest_sound_speed_in_any_direction_in_km/s": 3.39, "lowest_sound_speed_in_any_direction_in_km/s": 1.74, "acoustic_impedance_of_a_polycrystal_in_MRayl": 43.5, "Debye_temperature_from_the_elastic_constants_in_K": 202, "least_lattice_thermal_conductivity_at_300_K_by_Cahill's_model_in_W/(m_K)": 0.44, "lattice_thermal_conductivity_at_300_K_by_Slack's_formula_in_W/(m_K)": null}, "structure": {"cell": {"a": 6.68}, "sites": [["Lu", "4a", 0, 0, 0], ["Pt", "4c", 0.25, 0.25, 0.25], ["Bi", "4b", 0.5, 0.5, 0.5]], "relaxed_in": "PBE", "starting_structure": "a calculated one from the Materials Project"}, "notes_on_the_results": {"notes": ["Sound, from the elastic constants by the DFT code's PBE: in a polycrystal 3.37 km/s lengthwise and 1.77 in shear, from a bulk modulus of 92.5 GPa, a shear modulus of 40.6 GPa and a density of 12.91 g/cm³. Its acoustic impedance is 43.5 MRayl.", "The three waves' speeds in km/s are 3.34, 1.80 and 1.80 along a. Over all directions they range from 1.74 to 3.39.", "Debye temperature: 202 K, from a mean speed of 1.98 km/s, which is over the single crystal's directions and weights the slowest waves most.", "Cahill's model gives 0.44 W/(m K) at 300 K for the conductivity that its lattice would have as a glass, which is roughly the least that it could have.", "In PBE it is a metal, whose electrons carry and scatter heat, so Slack's estimate is left out."]}, "run_times": {"this_calculation": ["PBE relaxation in a fixed cell for the elastic constants, 2 runs (3 atoms, 16×16×16 k-mesh, 4 steps): 47 to 72 s each on 16 vCPUs."]}}